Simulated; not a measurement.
{"formula": "Ta3Zn2N", "space_group": "P4_132", "property": "pair of antisites", "of": {"defect": "Ta and Zn on each other's sites", "charge": 0}, "method": {"name": "r²SCAN supercell, relaxed in a fixed cell", "program": "dft", "known_error": "It wasn't checked against measurement; in our tests larger cells changed it by up to 0.52 eV, and may change it by more where the two atoms aren't neighbours or leave their sites."}, "notes": ["Two nearby atoms of unlike elements, from among Ta and Zn, were exchanged in a supercell of 48 atoms that repeats every 9.8 Å, and all atoms were relaxed in the fixed cell.", "The values leave out spin–orbit coupling."], "structure": {"cell": {"a": 6.949}, "sites": [["Ta", "12d", 0.125, 0.2068, 0.4568], ["Zn", "8c", 0.0713, 0.0713, 0.0713], ["N", "4a", 0.375, 0.375, 0.375]], "relaxed_in": "r²SCAN", "starting_structure": "a calculated one from the Alexandria database"}, "values": {"energy_to_exchange_two_nearby_atoms_eV": 3.11}, "ground_state": {"method": "r²SCAN", "program": "dft", "energy_above_hull_meV_per_atom": 14, "magnetic_order": "none"}, "notes_on_the_results": {"notes": ["The cheapest pair is Ta–Zn (2.88 Å), whose exchange takes 3.11 eV.", "The mean distance to the atoms that were nearest to each site goes from 2.17 to 2.33 Å with Zn on Ta's site (2 N, which end at 2.25 to 2.41 Å) and from 2.72 to 2.76 Å with Ta on Zn's site (3 Ta and 3 Zn, which end at 2.63 to 2.91 Å).", "The final run's finer k-points raised the swap's energy by 0.09 eV, which is included. A learned potential (PET-OMat) gave DFT its first guesses, and found no other low minimum by pushing the atoms around this pair, leaving aside any in which it goes back. Also relaxed: Ta–Zn (2.86 Å), 0.01 eV higher; Ta–Zn (2.97 Å), 0.34 eV higher. Part of that comparison is only on the relaxation's coarser k-points."]}, "run_times": {"this_property": ["The learned potential PET-OMat, relaxations of a supercell with an antisite pair (48 atoms, 3 defect positions): 23 s on 16 vCPUs (AMD EPYC).", "r²SCAN relaxation in a fixed cell, 4 runs (48 atoms, 3×3×3 k-mesh): from 39 s (4 steps) to 61 s (6 steps) on 16 vCPUs (AMD EPYC), summing to 3.3 min.", "r²SCAN single point, 9 runs: from 14 s (24 atoms, 432 k-points) to 4.2 min (48 atoms, 6×6×6 k-mesh) on 16 vCPUs (AMD EPYC), summing to 15 min.", "r²SCAN single point (24 atoms, 54 k-points): 16 s on 4 vCPUs (AMD EPYC).", "Together these used 5.0 vCPU-hours.", "Its runs, timed or not, include those on the perfect crystal."]}}